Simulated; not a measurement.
{"formula": "BaPt6Al12", "space_group": "R-3m", "property": "optical response and colour of a metal", "method": {"name": "r²SCAN", "program": "dft", "known_error": "In our tests on 21 metals, its reflectance near 633 nm missed the measured one by 4 percentage points in the median, but by 19 to 28 in copper, TiN and AuAl₂, and in an earlier test by 38 in VN."}, "notes": ["The spectrum is that of independent particles, without local fields or spin–orbit coupling. The free electrons' damping isn't calculated, but taken as 0.1 eV. The transitions between bands are smeared by 0.1 eV, and their lifetimes, which would smooth peaks and dips, are left out.", "A reflectance is a flat surface's at normal incidence, and the colour is that of its mirror reflection in daylight. They and ε are means over polarisations. The film is free-standing and has that mean ε, and the sunlight is AM1.5G. The sphere is far smaller than the wavelength, and a value for a range is a mean over photon energy. The dip is the lowest clear local minimum from 390 to 750 nm, and its place is only rough.", "The lowest plasmon is taken as the first energy at which ε₁ rises through zero with an ε₂ under 2, or under 5 if that zero is sharp. The strongest peak of energy loss can lie far higher. Over 8 eV ε₁ often grazes zero, so the plasmon can be many eV wide, and another zero could have counted. Its energy hasn't been tested against measurement."], "values": {"unscreened_plasma_energy_of_free_electrons_eV": 1.96, "least_unscreened_plasma_energy_over_polarisations_eV": 1.61, "polarisation_of_plasmon_and_onset": "along c", "lowest_plasmon_eV": 17.76, "interband_onset_eV": null, "reflectance_percent": {"450 nm": 55, "550 nm": 54, "633 nm": 56, "650 nm": 56}, "permittivity_at_633_nm": {"ε1": 3.6, "ε2": 25}, "dip_in_reflectance": {"wavelength_nm": 480, "reflectance_percent": 51}, "interband_ε2": {"0.5 eV": 39, "0.75 eV": 33, "1 eV": 37, "1.25 eV": 32, "1.5 eV": 31, "2 eV": 24, "3 eV": 18, "5 eV": 7.1}, "colour_CIELAB": {"L*": 78, "a*": 2, "b*": 0, "C*": 2}, "sunlight_absorbed_by_an_opaque_piece_percent": 44, "daylight_through_a_10_nm_film_percent": 19, "width_of_hyperbolic_range_eV": 0.0, "absorption_of_a_small_sphere_in_water_um2_per_um3": {"400 to 700 nm": 12, "700 to 1350 nm": 3.7}, "mean_interband_ε2_from_800_to_2500_nm": 34}, "structure": {"cell": {"a": 11.489, "c": 8.677}, "sites": [["Ba", "3a", 0, 0, 0], ["Pt", "18h", 0.1417, 0.8583, 0.5875], ["Al", "18g", 0.3818, 0, 0.5], ["Al", "18h", 0.0877, 0.9123, 0.325]], "relaxed_in": "r²SCAN", "starting_structure": "a calculated one from the Alexandria database"}, "ground_state": {"method": "r²SCAN", "program": "dft", "energy_above_hull_meV_per_atom": 59, "magnetic_order": "none"}, "notes_on_the_results": {"notes": ["The free electrons' plasma energy is 1.96 eV (1.6 across c and 2.5 along c). The plasmon is given for light polarised along c, where the crystal conducts best. That polarisation's ε₁ first rises through zero at 0.40 eV, but with an ε₂ of 60 that is too damped to count as a plasmon. The lowest zero that is sharp, or has little loss, is the plasmon at 17.76 eV.", "For light polarised along c, the ε₂ of the transitions between bands is already over 1 at 0.3 eV, the lowest energy that is looked at, so no onset is given. A clear window, in which it stays under 1 just above the plasmon, is looked for only where the plasmon lies under 5 eV.", "At 633 nm, by axis, ε is 7.1 + 27i across c and −3.5 + 21i along c. Depending on the polarisation, it reflects 55% across c and 58% along c, a contrast of 3 points.", "The absorption of a small sphere of it in water has no strong, clear peak between 0.5 and 5 eV, but rises to 74 μm² per μm³ by 5 eV. The sphere's plasmon needs ε₁ near −3.5 and a small ε₂.", "From 1.20 eV to 2.36 eV, ε₁ is negative for one polarisation and positive for another, and that is the widest of several such stretches. But to count as hyperbolic it has to be larger in size than ε₂ in both, and no such range is 0.05 eV wide. Within that stretch it comes nearest at 2.00 eV, where ε is 6.7 + 26i across c and −3.7 + 20i along c."]}, "run_times": {"this_property": ["r²SCAN single point with independent-particle optics (19 atoms, 6×6×6 k-mesh, 211 bands, k·p interpolation between the k-points): 67 s on 16 vCPUs (AMD EPYC)."]}}